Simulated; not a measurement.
{"formula": "Na3NbF7", "space_group": "Cm", "property": "orbital make-up of the electronic states", "method": {"name": "r²SCAN, with Löwdin's projections of the states", "program": "our DFT code", "known_error": "In our tests on 61 crystals, our DFT code and VASP agreed within 0.05 eV on a centre and 1 point on a share nine times in ten, but another choice of orbitals often changes a share by 10 to 60% of itself, and typically moves a centre by 0.1 eV, or by 0.3 for an early metal's d and 0.7 for a metal's p."}, "notes": ["Our DFT code projects the states on free atoms' orbitals, made orthogonal by Löwdin's method, and our own script averages over energy, so counts and shares are approximate.", "A shell's centre is the mean energy of the middle 80% of its filled states, over all its element's atoms, and its marks are the means around their 10% and 90% points. Its count includes its share of the bonds, so a formally empty shell has one too.", "What a shell has below the lowest energy that is counted, as in the 2s bands of N, O and F, is left out, so its count can be short.", "Energies are from the valence-band top, and states are counted down to −12 eV. A shell may have gaps between its marks, so its centre is a mean and needn't be a level. Weight in a distant band can pull a mark far out, and the centre too.", "The shares of the highest filled and the lowest empty state are means over any states that are degenerate with them. Those within 0.3 eV can differ, since a flatter band nearby can outweigh that state.", "The rest of the states lies in shells that aren't named, such as most elements' outer s, or in no orbital, as between the atoms. Most metals' empty p shells aren't projected on, so their neighbours' counts and shares take in part of that weight.", "The remaining notes are on the crystal's structure and ground state.", "r²SCAN can choose the wrong magnetic order, or give one to a crystal that really has none."], "caution": "The crystal's structure or ground state is in some doubt; see the notes after the results.", "structure": {"cell": {"a": 7.455, "b": 7.845, "c": 6.102, "beta": 123.83}, "sites": [["Na", "2a", 0, 0, 0], ["Na", "4b", 0.0279, 0.2716, 0.5732], ["Nb", "2a", 0.4773, 0, 0.0371], ["F", "2a", 0.1526, 0, 0.7628], ["F", "2a", 0.3591, 0, 0.2778], ["F", "2a", 0.6572, 0, 0.8826], ["F", "4b", 0.1811, 0.3382, 0.3244], ["F", "4b", 0.3982, 0.2322, 0.8457]], "relaxed_in": "r²SCAN", "starting_structure": "a calculated one from the Alexandria database"}, "values": {"filled_shells": {"Nb 4d": {"electrons_per_atom": 2.5, "centre_eV": -5.67, "lower_mark_eV": -8.0, "upper_mark_eV": 0.0}, "F 2p": {"electrons_per_atom": 5.6, "centre_eV": -6.4, "lower_mark_eV": -7.9, "upper_mark_eV": -5.2}}, "shares_within_0.3_eV_of_the_valence_band_top_percent": {"Nb 4d": 77, "F 2p": 19, "the rest": 5}, "shares_within_0.3_eV_of_the_conduction_band_bottom_percent": {"Nb 4d": 78, "F 2p": 17, "the rest": 5}, "shares_of_the_highest_filled_state_percent": {"Nb 4d": 78, "F 2p": 19, "the rest": 3}, "shares_of_the_lowest_empty_state_percent": {"Nb 4d": 77, "F 2p": 17, "the rest": 6}, "other_spins_edge_below_the_valence_band_top_eV": 4.81, "other_spins_edge_above_the_conduction_band_bottom_eV": 0.55, "top_and_bottom_have_opposite_spins": false}, "ground_state": {"method": "r²SCAN", "program": "our DFT code", "energy_above_hull_meV_per_atom": 8, "magnetic_order": "ferromagnetic", "kind_of_order_is_decided_in_this_method": false}, "notes_on_the_results": {"notes": ["The remaining notes are on the crystal's structure and ground state.", "The magnetic order is undecided, since the lowest states are too close to rank with confidence.", "The gap depends on the order: in r²SCAN and on the same k-points, another state, with opposed spins and no net moment, has a gap that is 0.05 eV wider.", "Without a U, the gap in r²SCAN of a compound with moments on an open d shell can be several times too narrow."]}, "run_times": {"this_property": ["Our DFT code, r²SCAN single point with density of states (11 atoms, 6×6×6 k-mesh, 1,584-point k-mesh for the density of states, spin-polarised): 1.9 min on 16 vCPUs (Intel Xeon)."]}}